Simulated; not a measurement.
{"formula": "Sr5Al9", "space_group": "R-3m", "property": "electron–phonon coupling and superconductivity", "method": {"name": "Harmonic phonons and their coupling to the electrons by linear response in r²SCAN, without spin–orbit coupling, and then the isotropic Eliashberg equations, with an assumed μ* of 0.13, the conventional value (arXiv:cond-mat/9604124), which we take at the phonons' root mean square energy", "program": "dft", "known_error": "In our tests on 39 superconductors it gave 0.3 to 5.5 times the measured transition temperature, and typically 1.3 times, on 20 its λ was typically 1.5 times the value inferred from experiment, and a few metals that hardly superconduct, or don't, got transitions of up to 12 K."}, "notes": ["The mesh of phonons stands for a supercell 12 Å wide. The electrons' smearing of 0.4 eV, with which the phonons were calculated, can hide a weak charge-density wave. For the sums over the Fermi surface, the phonons and their coupling were interpolated onto a much denser mesh.", "A transition temperature of zero means that none was found down to 0.1 K."], "caution": "Some of these results are doubtful; see the notes after them.", "structure": {"cell": {"a": 5.861, "c": 35.612}, "sites": [["Sr", "3a", 0, 0, 0], ["Sr", "6c", 0, 0, 0.1832], ["Sr", "6c", 0, 0, 0.283], ["Al", "3b", 0, 0, 0.5], ["Al", "6c", 0, 0, 0.3764], ["Al", "18h", 0.1632, 0.8368, 0.1011]], "relaxed_in": "r²SCAN", "starting_structure": "a measured one from the Crystallography Open Database"}, "values": {"electron_phonon_coupling_lambda": 0.34, "lambda_by_the_element_that_moves": {"Sr": 0.1, "Al": 0.24}, "three_lowest_branches_share_of_lambda_percent": 6, "most_strongly_coupled_share_of_the_zone_that_gives_half_of_lambda_percent": 48, "superconducting_temperature_K": 0.0, "superconducting_temperature_at_other_mu_star_K": {"0.10": 0.28, "0.16": 0}, "superconducting_temperature_anisotropic_K": 0.0, "sommerfeld_coefficient_with_phonon_enhancement_mJ_per_K2_per_mol_of_formula_units": 17, "states_of_both_spins_at_fermi_level_per_eV_per_atom": 0.38, "plasma_energy_eV": 3.2, "root_mean_square_fermi_speed_1e6_m_per_s": 0.5, "coupling_weighted_logarithmic_mean_phonon_energy_meV": 20, "coupling_weighted_root_mean_square_phonon_energy_meV": 23, "lambda_times_mean_square_phonon_energy_meV2": 180, "phonon_energy_below_which_half_of_lambda_lies_meV": 22, "highest_phonon_energy_meV": 41}, "ground_state": {"method": "r²SCAN", "program": "dft", "energy_above_hull_meV_per_atom": 0, "magnetic_order": "none"}, "notes_on_the_results": {"notes": ["The density of states is averaged over much less than 0.1 eV, and a mean over that range differs from it.", "With an eighth of the points on the mesh for the Fermi surface, λ comes out 7% lower. That is usually mostly the coarser mesh's own error, and no error bar. The full mesh's density of states is within 3% of the converged one. The phonons' own mesh wasn't refined. At q = (0, 0, 1.5) and q = (0.5, 0, 0.5) in the reciprocal axes of the cell that is given, where a distortion would double the primitive cell, the phonons are merely interpolated, so an instability there could be missed."]}, "run_times": {"this_property": ["r²SCAN single point (14 atoms, 32 k-points): 9 s on 4 vCPUs (AMD EPYC).", "r²SCAN single point (14 atoms, 338 k-points): 12 s on 16 vCPUs (AMD EPYC).", "r²SCAN relaxation (14 atoms, 128 k-points, 2 steps): 7 s on 16 vCPUs (AMD EPYC).", "r²SCAN DFPT electron–phonon coupling with its ground state, Boltzmann resistivity and Eliashberg equations (14 atoms, 108 k-points, 4-point q-mesh, 2,048-point fine k- and q-mesh): 30 min on 60 vCPUs (AMD EPYC).", "Together these used 30 vCPU-hours."]}}